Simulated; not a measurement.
{"formula": "MnCrCl6", "space_group": "C2", "property": "refractive index and optical absorption", "method": {"name": "r²SCAN+U+rVV10 by independent particles, moved to HSE06's gap, without excitons, local fields, phonons or spin–orbit coupling", "program": "dft", "known_error": "We have no test on magnets, and in our tests on 54 other crystals with direct gaps over 1.2 eV, it missed the refractive index measured below the gap by 3% on average."}, "notes": ["HSE06 can hold up moments and open a false gap in a compound that is really a metal, as many with one d electron or a mixed valence are.", "The onsets share the error of HSE06's gap. In our tests on 44 magnetic insulators of 3d metals, HSE06 missed the measured gap, mostly an edge of absorption, by 0.7 eV on average, and was usually too wide.", "The remaining notes are on the crystal's structure and ground state.", "In our tests on five chlorides and bromides, the gap in r²SCAN with a U was up to 1.5 eV too narrow.", "r²SCAN+U+rVV10 can choose the wrong magnetic order, or give one to a crystal that really has none."], "caution": "Some of these results are doubtful; see the notes after them.", "structure": {"cell": {"a": 5.949, "b": 10.573, "c": 6.039, "beta": 106.61}, "sites": [["Mn", "2a", 0, 0, 0], ["Cr", "2a", 0, 0.6681, 0], ["Cl", "4c", 0.221, 0.8247, 0.2327], ["Cl", "4c", 0.2429, 0.6554, 0.759], ["Cl", "4c", 0.2493, 0.5079, 0.2259]], "relaxed_in": "r²SCAN+U+rVV10 (U = 1.7 eV on Mn and 1 eV on Cr)", "starting_structure": "a calculated one from the Open Quantum Materials Database"}, "values": {"refractive_index_at_long_wavelengths": 2.11, "electronic_permittivity": 4.46, "refractive_index_at_589_nm": 2.47, "refractive_index_at_589_nm_by_polarisation": {"at 46° from c": 2.29, "along b": 2.37, "at 30° from a": 2.73}, "birefringence_at_long_wavelengths": 0.193, "birefringence_at_589_nm": 0.44, "abbe_number": null, "onset_of_direct_absorption_at_1_per_μm_eV": 1.64, "onset_above_band_gap_eV": 0.11, "onset_of_direct_absorption_at_10_per_μm_eV": 2.38, "direct_absorption_at_589_nm_per_μm": 0.33, "efficiency_of_an_ideal_solar_cell_0.5_μm_thick_by_direct_absorption_percent": 18.4}, "ground_state": {"method": "r²SCAN+U+rVV10", "program": "dft", "energy_above_hull_meV_per_atom": 13, "magnetic_order": "antiferromagnetic"}, "notes_on_the_results": {"notes": ["Every transition is moved up by 1.01 eV, which makes the least direct gap 1.64 eV, as in HSE06. The band gap in HSE06 is 1.53 eV, and without phonons nothing is absorbed between the two.", "The transition across r²SCAN+U+rVV10's least direct gap is forbidden or nearly so: its Kane energy 2|p|²/m is under 0.01 eV. No transition at that point up to 3.0 eV higher has a mean Kane energy of 1 eV.", "The polarisations' onsets lie close together: their spread, from where one reaches 1 per μm to where all do, is 0.01 eV.", "Up to 9 eV, the mean ε₂, smoothed by 0.1 eV, has peaks of 2.5 at 2.7 eV and 4.2 at 5.6 eV.", "Light of 589 nm lies above the direct gap, so the index there is the real part of a complex one, which we haven't tested and which can change fast with the wavelength. The mean index rises by 0.2538 from 656 to 486 nm, for an Abbe number of 5.9, which doesn't count, since the crystal absorbs at or near those wavelengths.", "Sunlight (AM1.5G) offers 27.8 mA/cm² above the band gap of 1.53 eV, of which a film 500 nm thick on a mirror, with no reflection at its front, absorbs 16.4 by direct transitions. With only the radiative loss of a perfect absorber with that gap, a film's efficiency would be 18.4%. That is as uncertain as the absorption near the edge.", "The shift exceeds the gap that it corrects, so the strength of the absorption near the edge is uncertain. Where that absorption is strong, the index is uncertain too, even at long wavelengths. In a magnet one shift for all transitions is crude, and those within an ion's own shell, which colour many such crystals, are missing. Local fields would lower the index and the absorption most for light polarised perpendicular to its layers. In our tests on four layered semiconductors, that index less the one within the layers was 0.2 to 0.6 too high, so a large birefringence may be half the real one, and a small one many times too small or of the wrong sign."]}, "run_times": {"this_property": ["HSE06 single point with band energies (16 atoms, 24 k-points, bands at 3 k-points, spin-polarised): 43 s on 16 vCPUs (AMD EPYC).", "r²SCAN+U+rVV10 single point with independent-particle optics (16 atoms, 120 k-points, 60-point k-mesh for the optics, 159 bands, k·p interpolation between the k-points, spin-polarised): 79 s on 16 vCPUs (AMD EPYC).", "r²SCAN+U+rVV10 single point with independent-particle optics (16 atoms, 120 k-points, 1 k-point for the optics, 44 empty bands, spin-polarised): 56 s on 16 vCPUs (AMD EPYC).", "Together these used 47 vCPU-minutes."]}}